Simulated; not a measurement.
{"formula": "BaNdGaO4", "space_group": "P2_12_12_1", "property": "point defect", "of": {"defect": "Zr on Nd's site"}, "method": {"name": "r²SCAN supercell at one k-point, searched from several starting structures in PBEsol, relaxed in VASP, given its energies by single points in our DFT code, corrected for its size, and set against HSE06's band edges", "program": "VASP 6.6.1 for the supercells' structures, with our DFT code for their energies, our DFT code for the band edges and the permittivity, and pydefect 0.10.1 for the correction", "known_error": "Twenty donors' levels were 0.15 eV from measured ones on average, but the seven deeper than 0.1 eV were 0.4 off and the worst 1.4; formation energies were 0.5 eV off for Schottky and Frenkel pairs, nearly all in halides, and a like calculation of neutral oxygen vacancies was 0.8 eV off. All those tests but the oxygen vacancies' had VASP's energies for the supercells, and not our DFT code's. The cells weren't relaxed again in our DFT code, which would usually change the energies only slightly."}, "notes": ["Charges from +1 to −1 were calculated, in a supercell of 112 atoms whose images lie 12.2 Å apart. There, at one mean-value k-point, away from Γ, VASP relaxed eleven defect structures with PBEsol, and then, with r²SCAN, the best at each charge that the defect held. A relaxation stops, often at its first step in the second functional, once it is predicted to gain under 4 meV more in the first or 8 meV in the second, and that gain is counted. One that runs out of steps may have up to 50 meV left. The size correction (after Kumagai and Oba) uses a static permittivity of 17.2 to 19.2 by axis.", "Aligned by the mean electrostatic potential, HSE06's valence-band top lies 0.76 eV below r²SCAN's, and its conduction-band bottom 0.23 eV above r²SCAN's, whose gap is 4.49 eV with the supercell's settings. The 4f electrons of Nd are held in the core, so any band edge, level or trapping that they would bring is left out. Unless it is said below, a deep level stays put while those edges move, so its depth changes by that edge's shift.", "Where Zr has a partly filled d or f shell, its levels are less sure, since r²SCAN misplaces such a shell.", "Each charge's spin was chosen at a k-point that splits degenerate levels, and in PBEsol unless another came close there, so a higher one may be the true one. Only the nearest neighbours are listed, so longer bonds may be left out. HSE06 often makes so wide a gap too narrow, by a few tenths of an eV or, in the widest, by over 2 eV, so levels may lie further from one edge or both than is given, and one just inside the true gap may be missed. The edges' error also passes into the formation energies of charged states, and of those with a shallow or localised carrier.", "The remaining notes are on the crystal's structure and ground state.", "Nd is calculated as trivalent, with its 4f electrons held in the core, so their moment and levels are left out. Its PAW file is pslibrary's, regenerated with an added f projector that was set by agreement with VASP.", "The gap in r²SCAN is usually too narrow, but the 4f levels that are left out, above all Pr's and Tb's, can really lie inside a wide gap, and make the real one narrower still."], "structure": {"cell": {"a": 5.861, "b": 7.113, "c": 9.942}, "sites": [["Ba", "4a", 0.0058, 0.0797, 0.4211], ["Nd", "4a", 0.0136, 0.2476, 0.7996], ["Ga", "4a", 0.0134, 0.5347, 0.4172], ["O", "4a", 0.0009, 0.9017, 0.9227], ["O", "4a", 0.1648, 0.7504, 0.4707], ["O", "4a", 0.2436, 0.4469, 0.3036], ["O", "4a", 0.2445, 0.9859, 0.183]], "relaxed_in": "r²SCAN", "starting_structure": "a measured one from the Crystallography Open Database"}, "values": {"host_band_gap_eV": 5.47, "stable_charges": [1, -1], "transition_levels": [{"charges": "+1/-1", "above_valence_band_eV": 4.13, "below_conduction_band_eV": 1.34}], "formation_energy_with_fermi_level_at_valence_band_top_eV": {"+1": -1.3, "-1": 6.96}, "formation_energy_with_fermi_level_in_mid_gap_eV": 1.43, "growth_for_these_energies": {"favours_the_defect": "most", "chemical_potentials_from_elements_at_0_K_eV": {"Zr": -4.55, "Nd": -3.6}, "in_equilibrium_with": ["solid Ba₃Ga₄O₉ from the Materials Project", "solid Nd₃GaO₆ from the Materials Project", "solid BaGa₄ from the Materials Project", "solid BaZrO₃ from the Materials Project"]}}, "ground_state": {"method": "r²SCAN", "program": "our DFT code", "energy_above_hull_meV_per_atom": 0, "magnetic_order_without_4f_moments": "none"}, "notes_on_the_results": {"notes": ["The formation energies and levels are from single points in our DFT code with r²SCAN, at the same k-point, on the structures that VASP relaxed: the perfect cell's and the defect's at charges of +1, 0 and −1, and also as the trapped electron distorts it. The elements' energies are our DFT code's too, as the chemical potentials are. The structures, the spins, the orbitals that decide which states count and the relaxation that follows a capture are VASP's. So are r²SCAN's own gap and band edges above. Our DFT code holds the 4f electrons of Nd in the core too, with an f projector that was set by agreement with VASP.", "The level (+1/−1) takes more than one electron at once (negative U), and there the charge 0 lies 0.33 eV higher with its electron self-trapped (and its self-interaction taken out).", "At a charge of +1, it has 7 O at 2.11 to 2.45 Å, where Nd had 8 O at 2.34 to 2.75 Å (of which 1 O is now 3.00 Å away). At a charge of −1, it has 6 O at 1.99 to 2.32 Å, where Nd had 8 O at 2.34 to 2.75 Å (of which 2 O are now 2.81 to 3.11 Å away), and lies 0.3 Å off the site, and 2 O atoms have moved 0.7 to 0.8 Å off their sites.", "The following capture's numbers are only for information, and aren't settled, since one of its two states is never stable. At a charge of 0 the defect can capture a hole from the valence-band top, which frees 4.46 eV. The atoms then move, and give 1.63 eV to phonons, so the emission peaks at 2.83 eV. Of that relaxation, 0.31 eV is the correction for the cell's size, mostly for the ions' polarisation beyond it. The motion and its forces are only those within the cell. By the forces that set off that motion, the phonons' mean energy is 48 meV, and so the Huang–Rhys factor is 34. That makes the band 0.66 eV wide at half its height in the cold, and 0.77 eV at 300 K. The two states' parabolas cross 1.2 eV up, which is the classical barrier to capture without light. Any error in HSE06's gap passes into these energies. This capture is at the level (+1/0), 4.46 eV above the valence-band top and 1.01 eV below the conduction-band bottom. That isn't among the levels above, since the state at a charge of 0 misses being stable by 0.33 eV where it comes nearest. In that state the electron traps itself. 32% of its orbital is on one Ga, with 32% in all on three O nearby. The Ga's 4 bonds to O, of 1.85 to 1.90 Å, lengthen by between 0.06 and 0.18 Å. The Ga moves 0.29 Å relative to those neighbours. Stiff modes rule the phonons' mean energy, so the Huang–Rhys factor is a lower bound. This isn't the light of a transition within Zr's own d or f shells, which wasn't calculated. The hole is taken from its band's edge, though by this method it first traps itself in this crystal, by 0.59 eV, which would lower the zero-phonon line by as much. In our tests in GaN, this method's emission peaks were 0.15 to 0.9 eV too low.", "With the Fermi level at the valence-band top, the formation energy is 3.16 eV at a charge of 0. By these runs that charge is never stable.", "O₂ is taken as no richer than at 1000 K and 1 bar, and all else is at 0 K. With the Fermi level less than 1.30 eV above the valence-band top its energy is below zero, so it would form until it had pushed the Fermi level back."]}, "run_times": {"this_property": ["Our DFT code, r²SCAN single point (28 atoms, 24 k-points): 18 s on 4 vCPUs (AMD EPYC).", "Our DFT code, HSE06 single point with band energies (28 atoms, 18 k-points, bands at 2 k-points): 4.8 min on 16 vCPUs (Intel Xeon).", "Our DFT code, r²SCAN single point with band energies (28 atoms, 60 k-points, bands at 4 k-points): 39 s on 4 vCPUs (AMD EPYC).", "Our DFT code, r²SCAN DFPT Γ-point phonons, permittivity and Born charges with their ground state (28 atoms, 24 k-points, 96-point k-mesh for the field's response in a reduced basis): 17 min on 16 vCPUs (AMD EPYC).", "pydefect, finite-size charge corrections, 20 runs: 2 to 6 s each on 4 vCPUs, summing to 56 s.", "Our DFT code, r²SCAN single point, 5 runs (112 atoms, 1 k-point): from 14 s to 77 s (spin-polarised) on 16 vCPUs (Intel Xeon), summing to 2.4 min.", "Our DFT code, r²SCAN single point with band energies (28 atoms, 60 k-points, bands at 14 k-points): 55 s on 16 vCPUs (Intel Xeon).", "Its runs, timed or not, include those on the perfect crystal, and any on an element, but not those behind its hull of competing phases."]}}